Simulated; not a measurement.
{"material": "amorphous SiO₂/largely crystalline HfO₂ with an oxide layer of 75% Ge and 25% Pm", "family": "dipole layers between amorphous silica and largely crystalline hafnia", "design": {"dopant": "Ge", "codopant": "Pm", "share": 25}, "added_cations_1e14_per_cm2": {"Ge": 5.44, "Pm": 1.81}, "method": "Learned potentials made this structure. NEP89 quenched the two films, and PET-MAD relaxed them, and then, with every mass set to 25 u, melted the middle of the stack at 5000 K, held it at 3200 K for 4.5 ps, cooled it to 1400 K in 9 ps and then to 100 K, and relaxed it. r²SCAN in our DFT code at 500 eV (PAW, Γ point, dipole correction) then relaxed it for up to 12 steps, towards 0.12 eV/Å. Atoms tagged 0 stayed where the potentials put them, and those tagged 2 moved as one body. The undoped stacks' and crystalline oxides' values were calculated beforehand in our DFT code, with the same PAW files. A threshold shift is the vacuum step of a blank, which is the same stack with a layer of HfO₂, less this stack's. The learned potential is poor for open 4f shells, so it melted La in place of Pm, and only the DFT relaxation tells the two apart. There Pm is trivalent, with its 4f electrons held in the core, so their levels are left out of the gap.", "check_against_measurements": "This method missed its check: for six elements, differences between mean shifts were 0.32 V off, where 0.25 was allowed and predicting no change gives 0.44. That supports a large change's direction, and not its size. The other quantities are unchecked. No measured shift was compared for Ge. No measured shift was compared for Pm.", "limits": "There is no silicon channel, gate metal or fixed charge, and the layer was put at the interface by hand. The potentials have no explicit long-range electrostatics. PET-MAD's energies favour large dipoles more than r²SCAN's do, so it probably exaggerates differences between layers. The slab's free faces can set its gap. The melt's height is fixed by an assumed volume for each oxide, which the added thickness mostly repeats.", "note": "This is one small glass. Its step scatters from glass to glass by 0.6 to 1.2 V, depending on the layer, so only the mean of many is a prediction. A state's shares are as our DFT code divides it among the atoms, and another division would give other shares.", "caution": "Some of these results are doubtful; see the notes after them.", "zero_of_the_shifts": "The blank only adds HfO₂ to HfO₂, which should shift nothing, yet its vacuum step lies 0.26 ± 0.05 V from that of the stack with no layer, for an unknown cause. So the zero of these shifts is unsure by about that much, and those from the blank were mostly more negative than the measured ones. This layer's mean shift is negative from the blank and positive from the stack with no layer, so the calculation doesn't show which way it moves a threshold.", "threshold_shift_of_all_cells_V": {"mean": -0.128, "standard_error": 0.075, "cells": 126, "mean_from_the_stack_with_no_layer": 0.147}, "r2SCAN": {"vacuum_step_hafnia_less_silica_eV": -1.03, "slab_gap_eV": 3.834, "highest_filled_state_shares": {"Si": 0.0, "O": 0.95, "Hf": 0.04, "Ge": 0.0, "Pm": 0.0}, "lowest_empty_state_shares": {"Si": 0.06, "O": 0.59, "Hf": 0.05, "Ge": 0.28, "Pm": 0.01}, "threshold_shift_V": -1.274, "largest_force_left_eV_per_angstrom": 0.081, "dopants": {"Ge": {"effective_coordination_number": 4.2, "oxygen_bond_angstrom": 1.77, "share_of_its_oxygens_on_Si": 0.5, "share_of_its_oxygens_on_Hf": 0.32}, "Pm": {"effective_coordination_number": 6.29, "oxygen_bond_angstrom": 2.388, "share_of_its_oxygens_on_Si": 0.36, "share_of_its_oxygens_on_Hf": 0.86}}, "Si_O_Si_bridges": 41, "oxygens_on_one_Si": 14, "O_O_bonds": 0}, "structure_from_the_learned_potentials": {"cell_angstrom": [10.5, 10.5, 29.0], "elements": "Si O Si Si Si O O Si O O Si O O O O O Si O Si O O O O Si O Si Si O O O O Si O O O Si Si Si O O O Si Si Si Si O Si O O O O O O Si O O Si O O O O O O O O O Si O O Si O O Hf Hf O O O O Hf O Hf O O O O O O O Hf O O O O Hf Hf O O O Hf Hf O O Hf Hf O O O Hf O O O O O O O Hf Hf O Hf O O O O O O O O Hf O Hf O Hf Hf O O Hf O Hf O Hf O Hf Hf O O O O Ge Ge Pm Ge O O Ge O O O O O O O Ge O O Pm O Ge", "tags": "00010100000110000111010101100011010000111011011010101100001101001110101121222121112211121121222212212221221122112221221111221112121121122122111111111111111111111111111", "positions_angstrom": [[4.517, 4.554, 6.152], [3.075, 4.313, 6.845], [4.161, 9.939, 6.169], [0.873, 8.197, 14.342], [8.043, 7.101, 6.235], [4.33, 0.406, 10.189], [4.951, 3.144, 5.495], [3.866, 0.668, 8.65], [1.1, 3.578, 8.512], [8.564, 9.489, 8.6], [5.426, 1.963, 6.512], [8.161, 0.516, 10.934], [10.31, 1.629, 12.017], [9.339, 2.092, 8.24], [1.422, 2.11, 6.405], [8.844, 5.83, 5.638], [1.598, 0.598, 6.985], [8.813, 0.131, 13.497], [3.858, 0.15, 11.732], [7.248, 8.518, 10.616], [9.036, 8.365, 6.297], [4.375, 4.278, 11.27], [6.899, 2.22, 7.078], [0.103, 3.003, 14.981], [2.257, 0.732, 8.464], [4.978, 5.788, 11.067], [8.432, 9.57, 10.199], [7.51, 6.721, 7.732], [4.508, 1.939, 7.866], [8.569, 0.456, 6.343], [1.268, 7.264, 11.261], [10.279, 7.794, 11.628], [5.689, 4.797, 7.259], [3.634, 0.162, 15.615], [2.621, 10.382, 5.95], [6.006, 6.187, 8.031], [9.541, 4.578, 6.354], [8.461, 1.982, 6.859], [3.862, 6.909, 11.523], [5.528, 6.022, 9.565], [9.884, 9.041, 10.702], [9.264, 9.726, 7.133], [3.418, 3.304, 12.187], [4.727, 4.085, 15.018], [1.624, 3.633, 6.959], [7.894, 2.591, 12.736], [8.748, 1.214, 12.308], [5.227, 0.574, 5.697], [6.313, 6.015, 11.983], [0.638, 4.596, 6.094], [1.897, 3.532, 11.661], [5.017, 7.252, 7.31], [10.337, 8.372, 13.141], [2.618, 7.825, 11.996], [9.304, 4.631, 7.987], [4.519, 5.859, 5.161], [5.155, 7.275, 5.684], [0.322, 10.137, 7.178], [8.543, 8.657, 15.71], [2.748, 9.425, 11.668], [6.736, 7.377, 5.3], [0.551, 4.054, 16.118], [4.384, 8.617, 5.262], [4.37, 9.854, 7.808], [9.096, 6.678, 11.595], [10.005, 3.65, 10.515], [0.33, 3.165, 11.883], [8.979, 3.137, 5.837], [2.293, 7.646, 13.634], [10.008, 3.449, 8.872], [3.535, 1.683, 12.186], [0.145, 3.699, 13.456], [3.7, 2.915, 22.319], [1.958, 6.541, 19.689], [8.943, 1.504, 21.834], [3.702, 1.543, 23.793], [1.952, 4.033, 22.017], [3.523, 0.102, 19.618], [0.201, 2.918, 22.314], [7.203, 2.593, 20.111], [5.435, 1.252, 19.683], [7.353, 8.163, 13.382], [5.448, 1.504, 21.833], [3.698, 6.802, 23.764], [8.997, 7.882, 18.118], [1.947, 2.726, 18.238], [7.194, 0.116, 20.019], [1.955, 9.289, 22.005], [5.471, 6.421, 19.683], [4.732, 5.727, 15.058], [7.2, 4.363, 23.838], [0.097, 7.926, 20.168], [3.697, 4.36, 23.839], [0.203, 8.173, 22.285], [5.448, 5.511, 23.403], [8.949, 4.03, 22.022], [0.276, 0.142, 19.925], [3.706, 9.599, 23.823], [8.953, 0.248, 23.411], [0.11, 9.239, 18.545], [5.448, 4.031, 22.027], [0.202, 4.363, 23.832], [7.203, 8.169, 22.289], [3.705, 3.874, 18.454], [0.199, 6.803, 23.757], [5.446, 6.758, 21.811], [9.255, 5.405, 17.671], [8.965, 6.509, 19.65], [5.457, 9.287, 22.008], [1.952, 6.762, 21.807], [0.341, 7.043, 15.355], [5.128, 5.309, 17.954], [7.197, 1.545, 23.795], [0.204, 9.6, 23.823], [0.202, 1.544, 23.784], [8.916, 1.405, 19.704], [3.704, 8.17, 22.287], [7.197, 6.803, 23.766], [8.822, 6.612, 16.031], [1.846, 8.138, 18.399], [6.937, 6.351, 16.47], [9.155, 2.709, 18.158], [8.944, 6.759, 21.808], [7.207, 9.6, 23.828], [7.251, 5.408, 19.653], [3.671, 5.351, 19.982], [1.602, 0.105, 17.582], [1.952, 5.511, 23.396], [5.516, 10.272, 18.15], [7.198, 2.916, 22.32], [0.205, 2.692, 20.169], [7.259, 9.258, 18.572], [8.95, 5.51, 23.398], [5.641, 7.83, 18.124], [7.244, 7.921, 20.139], [5.455, 0.248, 23.412], [1.956, 1.506, 21.832], [0.255, 3.942, 18.327], [8.952, 9.288, 22.006], [1.956, 0.249, 23.409], [5.295, 2.582, 18.212], [1.93, 1.357, 19.712], [3.82, 8.987, 18.339], [3.824, 7.9, 20.048], [8.441, 5.172, 14.58], [3.773, 3.706, 16.267], [3.77, 3.759, 13.715], [7.891, 3.543, 14.248], [4.967, 9.94, 14.683], [2.294, 5.72, 15.766], [1.889, 0.399, 15.876], [3.681, 2.616, 20.193], [2.015, 5.277, 18.026], [5.277, 6.952, 16.362], [4.824, 10.072, 12.914], [5.432, 8.363, 15.233], [6.245, 3.448, 14.998], [0.202, 5.386, 19.819], [8.914, 10.432, 18.188], [1.159, 1.751, 15.058], [9.026, 2.586, 15.225], [7.466, 7.319, 11.891], [6.552, 0.171, 14.905], [3.597, 7.45, 16.797], [7.166, 3.934, 17.797], [1.093, 9.546, 15.136], [7.815, 9.518, 14.405]]}, "structure_after_r2SCAN": {"cell_angstrom": [10.5, 10.5, 29.0], "elements": "Si O Si Si Si O O Si O O Si O O O O O Si O Si O O O O Si O Si Si O O O O Si O O O Si Si Si O O O Si Si Si Si O Si O O O O O O Si O O Si O O O O O O O O O Si O O Si O O Hf Hf O O O O Hf O Hf O O O O O O O Hf O O O O Hf Hf O O O Hf Hf O O Hf Hf O O O Hf O O O O O O O Hf Hf O Hf O O O O O O O O Hf O Hf O Hf Hf O O Hf O Hf O Hf O Hf Hf O O O O Ge Ge Pm Ge O O Ge O O O O O O O Ge O O Pm O Ge", "tags": "00010100000110000111010101100011010000111011011010101100001101001110101121222121112211121121222212212221221122112221221111221112121121122122111111111111111111111111111", "positions_angstrom": [[4.517, 4.554, 6.152], [3.075, 4.313, 6.845], [4.161, 9.939, 6.169], [0.922, 8.083, 14.234], [8.043, 7.101, 6.235], [4.381, 0.372, 10.148], [4.951, 3.144, 5.495], [3.866, 0.668, 8.65], [1.1, 3.578, 8.512], [8.564, 9.489, 8.6], [5.426, 1.963, 6.512], [8.095, 0.46, 10.856], [10.337, 1.556, 11.82], [9.339, 2.092, 8.24], [1.422, 2.11, 6.405], [8.844, 5.83, 5.638], [1.598, 0.598, 6.985], [8.91, 0.077, 13.345], [3.886, 0.042, 11.66], [7.198, 8.426, 10.529], [9.036, 8.365, 6.297], [4.427, 4.122, 11.087], [6.899, 2.22, 7.078], [0.165, 2.949, 14.772], [2.257, 0.732, 8.464], [4.982, 5.66, 11.01], [8.381, 9.501, 10.182], [7.51, 6.721, 7.732], [4.508, 1.939, 7.866], [8.569, 0.456, 6.343], [1.242, 7.197, 11.131], [10.246, 7.673, 11.544], [5.689, 4.797, 7.259], [3.699, 0.095, 15.412], [2.621, 10.382, 5.95], [6.006, 6.187, 8.031], [9.541, 4.578, 6.354], [8.461, 1.982, 6.859], [3.82, 6.735, 11.425], [5.564, 6.003, 9.551], [9.819, 8.984, 10.727], [9.264, 9.726, 7.133], [3.44, 3.176, 12.01], [4.778, 4.027, 14.776], [1.624, 3.633, 6.959], [7.94, 2.547, 12.556], [8.779, 1.166, 12.166], [5.227, 0.574, 5.697], [6.292, 5.906, 11.955], [0.638, 4.596, 6.094], [1.942, 3.4, 11.434], [5.017, 7.252, 7.31], [10.308, 8.137, 13.093], [2.611, 7.701, 11.868], [9.304, 4.631, 7.987], [4.519, 5.859, 5.161], [5.155, 7.275, 5.684], [0.322, 10.137, 7.178], [8.625, 8.604, 15.527], [2.799, 9.299, 11.562], [6.736, 7.377, 5.3], [0.633, 4.019, 15.868], [4.384, 8.617, 5.262], [4.37, 9.854, 7.808], [9.06, 6.565, 11.437], [9.981, 3.671, 10.483], [0.379, 3.085, 11.736], [8.979, 3.137, 5.837], [2.31, 7.501, 13.5], [10.008, 3.449, 8.872], [3.517, 1.557, 12.13], [0.237, 3.651, 13.269], [3.774, 2.838, 21.965], [2.037, 6.478, 19.349], [9.017, 1.427, 21.48], [3.776, 1.466, 23.44], [2.027, 3.956, 21.663], [3.608, 0.026, 19.274], [0.275, 2.841, 21.961], [7.277, 2.536, 19.744], [5.499, 1.174, 19.321], [7.393, 8.107, 13.244], [5.522, 1.427, 21.479], [3.772, 6.725, 23.411], [9.068, 7.777, 17.802], [2.023, 2.653, 17.912], [7.262, 0.05, 19.652], [2.029, 9.212, 21.651], [5.536, 6.359, 19.363], [4.749, 5.662, 14.783], [7.274, 4.286, 23.484], [0.153, 7.847, 19.825], [3.771, 4.283, 23.486], [0.278, 8.096, 21.932], [5.522, 5.434, 23.049], [9.023, 3.953, 21.669], [0.335, 0.061, 19.603], [3.78, 9.522, 23.47], [9.027, 0.171, 23.057], [0.171, 9.157, 18.226], [5.522, 3.954, 21.674], [0.276, 4.286, 23.478], [7.277, 8.092, 21.936], [3.773, 3.798, 18.136], [0.274, 6.726, 23.403], [5.52, 6.681, 21.457], [9.281, 5.292, 17.416], [9.038, 6.42, 19.338], [5.532, 9.21, 21.654], [2.027, 6.685, 21.453], [0.476, 6.978, 15.322], [5.2, 5.254, 17.603], [7.272, 1.468, 23.441], [0.279, 9.523, 23.47], [0.276, 1.467, 23.431], [8.991, 1.317, 19.35], [3.778, 8.093, 21.933], [7.272, 6.726, 23.412], [8.883, 6.544, 15.816], [1.918, 8.105, 18.101], [7.008, 6.237, 16.173], [9.21, 2.637, 17.832], [9.018, 6.682, 21.454], [7.281, 9.522, 23.475], [7.299, 5.334, 19.35], [3.753, 5.278, 19.655], [1.663, 0.055, 17.318], [2.026, 5.434, 23.042], [5.588, 10.2, 17.792], [7.272, 2.839, 21.967], [0.28, 2.61, 19.819], [7.33, 9.186, 18.213], [9.024, 5.433, 23.044], [5.708, 7.755, 17.807], [7.315, 7.853, 19.791], [5.529, 0.171, 23.058], [2.03, 1.429, 21.478], [0.323, 3.868, 18.037], [9.027, 9.211, 21.652], [2.03, 0.172, 23.056], [5.386, 2.53, 17.872], [2.0, 1.262, 19.364], [3.885, 8.912, 17.994], [3.9, 7.828, 19.708], [8.547, 5.146, 14.283], [3.793, 3.648, 15.995], [3.785, 3.706, 13.501], [7.954, 3.529, 14.04], [5.056, 9.851, 14.538], [2.384, 5.621, 15.516], [1.956, 0.355, 15.625], [3.757, 2.529, 19.842], [2.083, 5.209, 17.719], [5.324, 6.805, 16.137], [4.905, 9.971, 12.776], [5.484, 8.28, 15.073], [6.307, 3.426, 14.787], [0.286, 5.315, 19.518], [8.991, 10.349, 17.849], [1.209, 1.691, 14.813], [9.089, 2.554, 15.001], [7.445, 7.209, 11.787], [6.628, 0.108, 14.747], [3.625, 7.302, 16.541], [7.244, 3.868, 17.615], [1.167, 9.511, 14.861], [7.899, 9.47, 14.233]]}, "notes_on_the_results": {"known_limit": "Where our DFT code holds a lanthanide's 4f shell in the core, it uses pslibrary's PAW files with an added f projector. That projector was set by agreement with VASP, so a repeat in VASP isn't wholly independent. "}, "run_times": ["melt and quench of 2 cells with the learned potential PET-MAD, 64 runs (167 atoms): 2,065 to 4,726 s each on 4 vCPUs (AMD EPYC, Intel Xeon).", "r²SCAN relaxation in our DFT code, 127 runs (167 atoms): 105 to 1,175 s each on 16 vCPUs (AMD EPYC, Intel Xeon).", "HSE06 single point in our DFT code, 4 runs (167 atoms): 451 to 855 s each on 16 vCPUs (AMD EPYC)."]}